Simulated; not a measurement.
{"formula": "Tb2Mn3Cu9P7", "space_group": "P-6", "property": "plasma frequency and Fermi velocity", "method": {"name": "r²SCAN", "program": "Our DFT code and BoltzTraP2 26.3.1", "known_error": "In our tests on 28 metals, its plasma frequencies missed the measured ones by 13% in the median and were mostly too high, most of all in the magnets Fe and FeSn, at 1.7 and 2.6 times the measured."}, "notes": ["BoltzTraP2 interpolated the bands from 1430 irreducible k-points. The sums over the Fermi surface are at 300 K, without spin–orbit coupling, averaged over magnetic domains. The plasma frequency is Drude's, unscreened. All electrons are taken to have one mean free path λ, which isn't calculated. Correlations that make electrons heavier are left out.", "These are the figures of the magnetic order that is given, and can change much with that order.", "The remaining notes are on the crystal's structure and ground state.", "Tb is calculated as trivalent, with its 4f electrons held in the core, so their moment and levels are left out. Its PAW file is pslibrary's, regenerated with an added f projector that was set by agreement with VASP.", "r²SCAN can give a metal moments that are too large, or that the real one lacks, and can choose the wrong order."], "caution": "Some of these results are doubtful; see the notes after them.", "values": {"plasma_frequency_eV": 1.06, "rms_fermi_velocity_1e5_m_per_s": 2.77, "resistivity_times_mean_free_path_1e-16_ohm_m2": 129, "lowest_plasma_frequency_eV": 0.79, "highest_plasma_frequency_eV": 1.45, "resistivity_times_mean_free_path_along_best_axis_1e-16_ohm_m2": 71.0, "resistivity_times_mean_free_path_along_worst_axis_1e-16_ohm_m2": 217, "spin_polarisation_of_current_percent": -7}, "structure": {"cell": {"a": 9.529, "c": 3.78}, "sites": [["Tb", "1a", 0, 0, 0], ["Tb", "1d", "1/3", "2/3", 0.5], ["Mn", "3j", 0.4464, 0.2055, 0], ["Cu", "3j", 0.0959, 0.7219, 0], ["Cu", "3k", 0.0448, 0.2855, 0.5], ["Cu", "3k", 0.5004, 0.4495, 0.5], ["P", "1f", "2/3", "1/3", 0.5], ["P", "3j", 0.0826, 0.4596, 0], ["P", "3k", 0.2468, 0.2062, 0.5]], "relaxed_in": "r²SCAN", "starting_structure": "a measured one from the Crystallography Open Database"}, "ground_state": {"method": "r²SCAN", "program": "our DFT code", "energy_above_hull_meV_per_atom": 0, "magnetic_order_without_4f_moments": "ferrimagnetic", "kind_of_order_is_decided_in_this_method": false}, "notes_on_the_results": {"notes": ["The plasma frequency is 0.79 eV in the ab plane and 1.45 along c, with a root mean square of 1.06.", "The resistivity times λ is 217 × 10⁻¹⁶ Ω m² in the ab plane and 71.0 along c, with a harmonic mean of 129.", "The mean plasma frequency is 0.72 eV for the majority spin and 0.77 eV for the minority spin, which add in squares. In these sums the two spins have 0.04 and 0.04 states per eV and atom, with root-mean-square velocities of 2.65 and 2.90 × 10⁵ m/s. With one relaxation time, the current's spin polarisation is 7%, in favour of the minority spin.", "In this method it has few carriers, whose number rests on a slight overlap of the bands, so these figures are only rough.", "The remaining notes are on the crystal's structure and ground state.", "The magnetic order is undecided, since the lowest states are too close to rank with confidence.", "A non-collinear magnetic order, of which none was calculated, is likely to be lower.", "In its magnetic order, a distortion shifts atoms by up to 0.03 Å, which is averaged out in the structure that is given."]}, "run_times": {"this_property": ["Our DFT code, r²SCAN single point with band energies, 15 runs (21 atoms, 468 k-points, spin-polarised): from 2.3 min (bands at 204 k-points) to 3.8 min (bands at 286 k-points) on 16 vCPUs (AMD EPYC), summing to 45 min.", "BoltzTraP2, band interpolation and Boltzmann transport, 4 runs (21 atoms): from 4 s (11 bands, 72 irreducible k-points) to 12 s (12 bands, 1,430 irreducible k-points) on 4 vCPUs (AMD EPYC), summing to 24 s.", "Together these used 12 vCPU-hours."]}}